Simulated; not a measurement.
{"material": "AuCu₃ on InGaP₂(110)", "family": "metallic compounds on III–V and II–VI semiconductors", "design": {"semiconductor": "InGaP2", "face": "(110)", "contact": "AuCu3"}, "name": "AuCu₃ on InGaP₂(110)", "semiconductor": "InGaP2", "semiconductor_face": "(110)", "contact": "AuCu3", "contact_structure": "relaxed from COD 9013496", "contact_space_group": "Pm-3m", "spin": "none, so any magnetic order is left out", "terminating_element": null, "segregated_element": null, "method": "Periodic cells of alternating semiconductor and contact, each with two interfaces and its own orientation of the contact, which takes the strain. The learned potential PET-MAD chose each cell's endings and arrangement. Our DFT code then relaxed all but the semiconductor's middle in r²SCAN (PAW, 480 eV). A barrier joins r²SCAN's Fermi level to the bulk's HSE06 band edges through the electrostatic potential in that middle, with spin–orbit coupling in the valence edge. It and the interface energy are means of the cell's two interfaces. The interface energy is against the bulk semiconductor and the strained contact, whose strain energy is the learned potential's, at the chemical potentials given, which are in the middle of any range that is left free, and against the pure element for any added atoms. That with no reservoir has each cell at the potentials that favour it least, of those that the two crystals allow with the difference between the two mixed elements held as given. A relaxation has settled once its forces are under 0.12 eV/Å and the next step promises under 0.03 eV, or once they are under 0.35 eV/Å and two steps have gained under 0.03 eV.", "check_against_measurements": {"summary": "This method failed its comparison with measurements on such contacts. Against 47 published barriers of cleanly laid contacts on III–V crystals, nearly all pure metals and two on an antimony-covered face, it was 0.30 eV off (root mean square), and 0.19 eV too low on average. The difference between two contacts on one crystal was 0.22 eV off, which is worse than the 0.17 eV of predicting none, though the difference between two semiconductors under one metal did beat that. These compounds, the ordered alloys and interface energies are unchecked. So these values are this method's, and aren't known to be a real contact's.", "properties": {}}, "notes": ["with one cell, the barrier is that of the arrangement found, and another search could give a different one", "every interface is clean and at 0 K; the search lets the outer 3 to 4 Å of each crystal mix, which for a reactive metal can take up most or all of the contact, as that may be only 11 Å thick", "the search is short and can miss the lowest arrangement, and the barriers have no image lowering or band bending", "the k-mesh is shifted to leave out the zone's centre, so states at a band's very edge aren't sampled; a negative barrier means that the Fermi level lies in the band, and its size is rough", "VASP supplied the band edges' small steps from the k-mesh to the true extrema, and the spin–orbit shift", "the two mixed elements' chemical potentials differ as the energies of formation of InP and GaP do, or as nearly as the contact allows", "InGaP₂ is an ordered crystal, which stands for the alloy with equal parts"], "electron_barrier_eV": 0.94, "hole_barrier_eV": 0.8, "hse06_band_gap_eV": 1.73, "interface_energy_J_per_m2": 0.83, "interface_energy_with_no_reservoir_J_per_m2": 0.83, "values_are": "means over the cells", "cells_without_a_result": 0, "barrier_standard_error_eV": 0.14, "barrier_standard_error_is": "from the 0.14 eV by which such a contact's cells usually scatter", "chemical_potentials_against_the_elements_eV": {"In": -0.35, "Ga": -0.64, "P": -0.35, "Au": -0.08, "Cu": -0.03}, "cells": [{"contact_face": "(210)", "contact_strains_percent": [2.0, -4.2], "area_angstrom2": 91.5, "formula": "Au21Cu63Ga24In28P52", "electron_barrier_eV": 0.94, "hole_barrier_eV": 0.8, "interface_energy_J_per_m2": 0.83, "k_mesh": [4, 2, 1], "largest_force_eV_per_angstrom": 0.053, "relaxation_settled": true, "thickest_mixed_layer_angstrom": 1.2, "contact_atoms": 84, "contact_atoms_over_3.6_angstrom_from_the_semiconductors": 47, "structure_from_the_learned_potential": {"lattice_angstrom": [[8.004, 0.0, 0.0], [0.0, 11.427, 0.0], [1.758, 2.028, 37.93]], "species": ["Au", "Cu", "Cu", "Cu", "Au", "Au", "Cu", "Cu", "Cu", "Cu", "Cu", "Cu", "Cu", "Cu", "Au", "Au", "Au", "Cu", "Cu", "Cu", "In", "In", "In", "In", "P", "P", "P", "P", "Cu", "P", "P", "P", "P", "Ga", "Ga", "Ga", "Ga", "In", "In", "In", "In", "P", "P", "P", "P", "Ga", "P", "Ga", "P", "Ga", "P", "Ga", "P", "P", "In", "P", "In", "P", "In", "P", "In", "Ga", "P", "Ga", "P", "Ga", "P", "Ga", "P", "P", "In", "P", "In", "P", "In", "P", "In", "Ga", "P", "Ga", "P", "Ga", "P", "Ga", "P", "P", "In", "P", "In", "P", "In", "P", "In", "Ga", "P", "Ga", "P", "Ga", "P", "Ga", "P", "P", "P", "P", "P", "In", "In", "In", "In", "Ga", "Ga", "Ga", "Ga", "P", "P", "P", "P", "P", "P", "P", "In", "P", "In", "In", "Cu", "Cu", "In", "Cu", "Au", "Au", "Cu", "Au", "Cu", "Cu", "Cu", "Cu", "Cu", "Cu", "Cu", "Cu", "Au", "Cu", "Au", "Cu", "Au", "Cu", "Cu", "Cu", "Cu", "Cu", "Cu", "Cu", "Cu", "Cu", "Cu", "Au", "Au", "Au", "Cu", "Cu", "Cu", "Cu", "Cu", "Cu", "Cu", "Cu", "Cu", "Au", "Au", "Au", "Cu", "Cu", "Cu", "Cu", "Cu", "Cu", "Cu", "Cu", "Cu", "Au", "Au", "Au", "Cu", "Cu", "Cu", "Cu", "Cu", "Cu"], "cartesian_positions_angstrom": [[6.786, 10.484, -15.596], [2.833, 1.027, -15.58], [2.669, 4.788, -15.51], [2.826, 8.628, -15.479], [6.828, 6.756, -15.53], [6.833, 2.889, -15.499], [5.197, 4.818, -14.951], [5.283, 1.002, -14.757], [5.183, 8.639, -14.714], [1.191, 10.458, -14.649], [1.279, 2.782, -14.704], [1.272, 6.888, -14.61], [7.978, 4.827, -14.108], [7.692, 0.837, -13.836], [3.556, 10.735, -13.814], [3.69, 6.646, -13.808], [3.833, 2.895, -13.822], [7.67, 8.612, -13.738], [5.953, 10.628, -13.016], [2.042, 4.627, -12.856], [6.361, 6.394, -12.729], [1.911, 1.405, -12.568], [2.043, 8.362, -12.313], [6.197, 2.531, -12.313], [0.031, 10.364, -12.209], [4.207, 4.763, -12.152], [0.014, 4.373, -11.863], [4.161, 9.813, -11.666], [6.192, 8.741, -11.55], [1.965, 7.054, -10.071], [5.981, 1.279, -10.06], [2.008, 1.214, -10.042], [6.057, 7.077, -10.029], [3.994, 5.785, -9.962], [7.98, 11.383, -9.948], [4.004, 11.351, -9.902], [0.017, 5.709, -9.879], [2.021, 2.85, -8.056], [6.006, 2.832, -8.048], [2.0, 8.552, -8.031], [6.003, 8.591, -7.988], [4.016, 4.413, -8.023], [0.004, 10.102, -7.975], [0.009, 4.366, -7.95], [3.997, 10.094, -7.92], [8.004, 0.0, -6.003], [6.003, 7.021, -6.003], [8.004, 5.714, -6.003], [6.003, 1.308, -6.003], [4.002, 0.0, -6.003], [2.001, 7.021, -6.003], [4.002, 5.714, -6.003], [2.001, 1.308, -6.003], [8.004, 10.119, -4.002], [6.003, 8.57, -4.002], [8.004, 4.406, -4.002], [6.003, 2.857, -4.002], [4.002, 10.119, -4.002], [2.001, 8.57, -4.002], [4.002, 4.406, -4.002], [2.001, 2.857, -4.002], [8.004, 0.0, -2.001], [6.003, 7.021, -2.001], [8.004, 5.714, -2.001], [6.003, 1.308, -2.001], [4.002, 0.0, -2.001], [2.001, 7.021, -2.001], [4.002, 5.714, -2.001], [2.001, 1.308, -2.001], [8.004, 10.119, 0.0], [6.003, 8.57, 0.0], [8.004, 4.406, 0.0], [6.003, 2.857, 0.0], [4.002, 10.119, 0.0], [2.001, 8.57, 0.0], [4.002, 4.406, 0.0], [2.001, 2.857, 0.0], [8.004, 0.0, 2.001], [6.003, 7.021, 2.001], [8.004, 5.714, 2.001], [6.003, 1.308, 2.001], [4.002, 0.0, 2.001], [2.001, 7.021, 2.001], [4.002, 5.714, 2.001], [2.001, 1.308, 2.001], [8.004, 10.119, 4.002], [6.003, 8.57, 4.002], [8.004, 4.406, 4.002], [6.003, 2.857, 4.002], [4.002, 10.119, 4.002], [2.001, 8.57, 4.002], [4.002, 4.406, 4.002], [2.001, 2.857, 4.002], [8.004, 0.0, 6.003], [6.003, 7.021, 6.003], [8.004, 5.714, 6.003], [6.003, 1.308, 6.003], [4.002, 0.0, 6.003], [2.001, 7.021, 6.003], [4.002, 5.714, 6.003], [2.001, 1.308, 6.003], [8.006, 4.366, 7.92], [3.993, 10.088, 7.971], [8.007, 10.093, 7.976], [3.996, 4.413, 8.017], [2.019, 2.847, 8.024], [5.986, 2.869, 8.002], [1.999, 8.555, 8.043], [5.99, 8.549, 8.043], [-0.031, 5.647, 9.88], [3.984, 11.366, 9.957], [0.067, 11.46, 9.888], [3.963, 5.697, 10.009], [5.986, 1.238, 9.94], [2.066, 1.347, 10.056], [1.942, 6.967, 10.052], [5.995, 6.981, 10.047], [-0.079, 4.192, 11.723], [3.978, 10.033, 11.93], [8.056, 10.519, 12.077], [6.118, 2.343, 12.199], [3.794, 4.883, 12.367], [5.808, 8.132, 12.326], [1.972, 2.613, 12.326], [5.954, 11.012, 12.552], [5.941, 4.886, 13.005], [2.047, 7.235, 12.583], [2.032, 10.492, 13.056], [0.126, 1.01, 13.775], [0.101, 8.707, 13.819], [4.241, 6.676, 13.92], [0.327, 5.166, 13.862], [4.158, 3.064, 13.844], [4.123, 10.699, 14.124], [2.596, 1.208, 14.637], [2.683, 4.911, 14.736], [2.636, 8.664, 14.757], [6.622, 6.847, 14.8], [6.731, 3.028, 14.802], [6.659, 10.624, 14.966], [5.067, 1.178, 15.543], [1.088, 3.011, 15.492], [5.06, 8.706, 15.592], [1.159, 10.624, 15.561], [5.127, 4.89, 15.647], [1.077, 6.879, 15.622], [7.53, 1.138, 16.402], [7.568, 4.937, 16.389], [7.526, 8.734, 16.441], [3.538, 10.656, 16.498], [3.508, 3.018, 16.428], [3.535, 6.818, 16.462], [5.92, 10.657, 17.321], [5.963, 3.008, 17.3], [5.957, 6.831, 17.316], [1.95, 1.12, 17.26], [1.959, 4.917, 17.266], [1.96, 8.742, 17.316], [4.379, 1.134, 18.146], [4.382, 4.92, 18.149], [4.39, 8.736, 18.157], [0.379, 10.65, 18.108], [0.391, 3.019, 18.113], [0.398, 6.834, 18.15], [2.822, 10.655, 19.0], [2.814, 3.013, 18.977], [2.83, 6.826, 18.973], [6.826, 1.115, 18.986], [6.829, 4.925, 18.961], [6.823, 8.746, 18.988], [1.266, 1.117, 19.808], [1.252, 4.909, 19.823], [1.253, 8.762, 19.842], [5.245, 10.651, 19.85], [5.256, 3.019, 19.815], [5.264, 6.837, 19.86], [7.687, 10.643, 20.668], [7.697, 3.022, 20.66], [7.713, 6.838, 20.642], [3.686, 1.126, 20.719], [3.692, 4.92, 20.664], [3.688, 8.739, 20.701], [6.102, 1.125, 21.567], [6.142, 4.923, 21.506], [6.118, 8.78, 21.544], [2.136, 10.648, 21.539], [2.105, 3.018, 21.521], [2.089, 6.829, 21.424]]}, "structure_relaxed_in_r2scan": {"lattice_angstrom": [[8.004, 0.0, 0.0], [0.0, 11.427, 0.0], [1.73, 2.032, 37.94]], "species": ["Au", "Cu", "Cu", "Cu", "Au", "Au", "Cu", "Cu", "Cu", "Cu", "Cu", "Cu", "Cu", "Cu", "Au", "Au", "Au", "Cu", "Cu", "Cu", "In", "In", "In", "In", "P", "P", "P", "P", "Cu", "P", "P", "P", "P", "Ga", "Ga", "Ga", "Ga", "In", "In", "In", "In", "P", "P", "P", "P", "Ga", "P", "Ga", "P", "Ga", "P", "Ga", "P", "P", "In", "P", "In", "P", "In", "P", "In", "Ga", "P", "Ga", "P", "Ga", "P", "Ga", "P", "P", "In", "P", "In", "P", "In", "P", "In", "Ga", "P", "Ga", "P", "Ga", "P", "Ga", "P", "P", "In", "P", "In", "P", "In", "P", "In", "Ga", "P", "Ga", "P", "Ga", "P", "Ga", "P", "P", "P", "P", "P", "In", "In", "In", "In", "Ga", "Ga", "Ga", "Ga", "P", "P", "P", "P", "P", "P", "P", "In", "P", "In", "In", "Cu", "Cu", "In", "Cu", "Au", "Au", "Cu", "Au", "Cu", "Cu", "Cu", "Cu", "Cu", "Cu", "Cu", "Cu", "Au", "Cu", "Au", "Cu", "Au", "Cu", "Cu", "Cu", "Cu", "Cu", "Cu", "Cu", "Cu", "Cu", "Cu", "Au", "Au", "Au", "Cu", "Cu", "Cu", "Cu", "Cu", "Cu", "Cu", "Cu", "Cu", "Au", "Au", "Au", "Cu", "Cu", "Cu", "Cu", "Cu", "Cu", "Cu", "Cu", "Cu", "Au", "Au", "Au", "Cu", "Cu", "Cu", "Cu", "Cu", "Cu"], "cartesian_positions_angstrom": [[6.804, 10.467, -15.617], [2.833, 1.026, -15.578], [2.688, 4.774, -15.526], [2.834, 8.615, -15.508], [6.842, 6.771, -15.538], [6.844, 2.871, -15.493], [5.216, 4.816, -14.983], [5.305, 0.983, -14.746], [5.182, 8.619, -14.725], [1.206, 10.437, -14.687], [1.274, 2.782, -14.687], [1.283, 6.891, -14.619], [7.966, 4.84, -14.133], [7.693, 0.806, -13.83], [3.583, 10.694, -13.857], [3.681, 6.611, -13.822], [3.836, 2.895, -13.86], [7.655, 8.618, -13.756], [5.987, 10.545, -13.061], [2.033, 4.571, -12.87], [6.329, 6.389, -12.746], [1.966, 1.308, -12.611], [2.054, 8.392, -12.334], [6.206, 2.549, -12.352], [0.033, 10.324, -12.158], [4.158, 4.746, -12.106], [-0.006, 4.413, -11.887], [4.184, 9.821, -11.676], [6.187, 8.712, -11.52], [1.953, 7.073, -10.068], [5.977, 1.299, -10.072], [2.0, 1.216, -10.057], [6.041, 7.067, -10.003], [3.974, 5.799, -9.945], [7.969, 11.389, -9.944], [4.004, 11.367, -9.917], [0.012, 5.712, -9.88], [2.018, 2.843, -8.067], [5.998, 2.835, -8.054], [1.994, 8.56, -8.028], [5.998, 8.6, -7.974], [4.006, 4.413, -8.011], [-0.003, 10.104, -7.964], [0.005, 4.365, -7.951], [3.992, 10.099, -7.93], [8.004, 0.0, -6.003], [6.003, 7.021, -6.003], [8.004, 5.714, -6.003], [6.003, 1.308, -6.003], [4.002, 0.0, -6.003], [2.001, 7.021, -6.003], [4.002, 5.714, -6.003], [2.001, 1.308, -6.003], [8.004, 10.119, -4.002], [6.003, 8.57, -4.002], [8.004, 4.406, -4.002], [6.003, 2.857, -4.002], [4.002, 10.119, -4.002], [2.001, 8.57, -4.002], [4.002, 4.406, -4.002], [2.001, 2.857, -4.002], [8.004, 0.0, -2.001], [6.003, 7.021, -2.001], [8.004, 5.714, -2.001], [6.003, 1.308, -2.001], [4.002, 0.0, -2.001], [2.001, 7.021, -2.001], [4.002, 5.714, -2.001], [2.001, 1.308, -2.001], [8.004, 10.119, 0.0], [6.003, 8.57, 0.0], [8.004, 4.406, 0.0], [6.003, 2.857, 0.0], [4.002, 10.119, 0.0], [2.001, 8.57, 0.0], [4.002, 4.406, 0.0], [2.001, 2.857, 0.0], [8.004, 0.0, 2.001], [6.003, 7.021, 2.001], [8.004, 5.714, 2.001], [6.003, 1.308, 2.001], [4.002, 0.0, 2.001], [2.001, 7.021, 2.001], [4.002, 5.714, 2.001], [2.001, 1.308, 2.001], [8.004, 10.119, 4.002], [6.003, 8.57, 4.002], [8.004, 4.406, 4.002], [6.003, 2.857, 4.002], [4.002, 10.119, 4.002], [2.001, 8.57, 4.002], [4.002, 4.406, 4.002], [2.001, 2.857, 4.002], [8.004, 0.0, 6.003], [6.003, 7.021, 6.003], [8.004, 5.714, 6.003], [6.003, 1.308, 6.003], [4.002, 0.0, 6.003], [2.001, 7.021, 6.003], [4.002, 5.714, 6.003], [2.001, 1.308, 6.003], [8.01, 4.369, 7.924], [3.995, 10.092, 7.968], [8.015, 10.099, 7.977], [4.004, 4.403, 7.996], [2.022, 2.848, 8.023], [5.995, 2.87, 8.001], [2.002, 8.552, 8.055], [5.997, 8.557, 8.043], [-0.036, 5.66, 9.885], [3.995, 11.373, 9.956], [0.082, 11.484, 9.885], [3.984, 5.687, 9.994], [5.998, 1.252, 9.946], [2.078, 1.362, 10.062], [1.954, 6.961, 10.061], [6.0, 7.0, 10.044], [-0.088, 4.205, 11.734], [3.98, 10.059, 11.934], [8.086, 10.475, 12.065], [6.142, 2.311, 12.237], [3.816, 4.818, 12.311], [5.762, 8.119, 12.36], [1.957, 2.644, 12.348], [5.999, 10.932, 12.551], [5.934, 4.868, 13.031], [2.055, 7.229, 12.596], [2.042, 10.483, 13.063], [0.135, 0.992, 13.788], [0.113, 8.702, 13.851], [4.234, 6.628, 13.908], [0.317, 5.153, 13.901], [4.179, 3.062, 13.86], [4.154, 10.724, 14.117], [2.593, 1.207, 14.637], [2.69, 4.903, 14.757], [2.651, 8.658, 14.764], [6.614, 6.841, 14.8], [6.739, 3.019, 14.823], [6.66, 10.632, 14.988], [5.062, 1.19, 15.553], [1.089, 3.007, 15.507], [5.066, 8.698, 15.582], [1.148, 10.618, 15.573], [5.127, 4.888, 15.665], [1.087, 6.878, 15.64], [7.528, 1.125, 16.421], [7.562, 4.928, 16.419], [7.524, 8.736, 16.453], [3.542, 10.649, 16.485], [3.506, 3.025, 16.435], [3.539, 6.813, 16.472], [5.93, 10.65, 17.327], [5.967, 3.013, 17.317], [5.967, 6.827, 17.322], [1.956, 1.114, 17.248], [1.96, 4.911, 17.278], [1.962, 8.745, 17.319], [4.383, 1.125, 18.144], [4.385, 4.923, 18.173], [4.391, 8.742, 18.157], [0.382, 10.649, 18.119], [0.391, 3.015, 18.114], [0.402, 6.831, 18.152], [2.82, 10.649, 18.998], [2.817, 3.006, 18.979], [2.827, 6.823, 18.978], [6.82, 1.114, 18.99], [6.832, 4.92, 18.973], [6.819, 8.74, 18.988], [1.261, 1.116, 19.793], [1.247, 4.908, 19.837], [1.246, 8.752, 19.841], [5.235, 10.648, 19.849], [5.251, 3.017, 19.828], [5.256, 6.831, 19.854], [7.678, 10.639, 20.654], [7.687, 3.013, 20.66], [7.706, 6.834, 20.639], [3.681, 1.124, 20.71], [3.676, 4.918, 20.684], [3.682, 8.732, 20.703], [6.098, 1.128, 21.554], [6.13, 4.916, 21.501], [6.111, 8.779, 21.534], [2.128, 10.652, 21.521], [2.098, 3.01, 21.526], [2.076, 6.835, 21.428]]}}], "run_times": ["structure search with the learned potential PET-MAD (188 atoms): 749 s on 16 vCPUs (Intel Xeon).", "r²SCAN relaxation in our DFT code (188 atoms): 383 s on 16 vCPUs (AMD EPYC).", "r²SCAN single point in our DFT code (188 atoms): 653 s on 60 vCPUs (Intel Xeon)."]}